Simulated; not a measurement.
{"formula": "Na2CeNpN4", "space_group": "P2/m", "property": "Bader charges", "method": {"name": "r²SCAN, with Bader's analysis of the density", "program": "our DFT code", "known_error": "In our tests on over 100 crystals, our DFT code's and VASP's mean charges of an element differed by 0.01 e in the median, and by about 0.3 e at most, in perchlorates, where our DFT code's match a calculation with all the electrons."}, "notes": ["A Bader charge is not an oxidation state: in a salt it's usually smaller, and in an alloy it also counts how the atoms share the space.", "Our own script averages the atoms' charges, and gives any maximum of the density on a bond between two like atoms of a non-metal or metalloid to those atoms.", "The values leave out spin–orbit coupling.", "The remaining notes are on the crystal's structure and ground state.", "A partly filled 5f shell has several states in r²SCAN, and a calculation can end in one that is up to 0.1 eV per atom above the lowest, with another gap and another ranking of the magnetic orders.", "The ground state's moments on neptunium are the spins alone, without the orbital moments that spin–orbit coupling brings. The real moments on neptunium, and their order, may be quite different, or they may vanish.", "r²SCAN puts the filled 5f levels of neptunium too high and the empty ones too low, so the real gap may be much wider than r²SCAN's.", "With spin–orbit coupling a gap in r²SCAN is usually too narrow, so it needn't be nearer the real one than the gap without.", "r²SCAN can choose the wrong magnetic order, or give one to a crystal that really has none."], "values": {"mean_charges_e": {"Na": 0.84, "Ce": 2.0, "Np": 2.29, "N": -1.49}, "mean_basin_volumes_Å3": {"Na": 9.1, "Ce": 17.3, "Np": 15.8, "N": 17.1}}, "structure": {"cell": {"a": 5.918, "b": 3.551, "c": 6.045, "beta": 109.39}, "sites": [["Na", "1a", 0, 0, 0], ["Na", "1f", 0, 0.5, 0.5], ["Ce", "1e", 0.5, 0.5, 0], ["Np", "1g", 0.5, 0, 0.5], ["N", "2m", 0.3184, 0, 0.7384], ["N", "2n", 0.3113, 0.5, 0.2841]], "relaxed_in": "r²SCAN", "starting_structure": "a calculated one from the Alexandria database"}, "ground_state": {"method": "r²SCAN", "program": "our DFT code", "energy_above_hull_meV_per_atom": 0, "magnetic_order": "antiferromagnetic"}, "run_times": {"this_property": ["Our DFT code, r²SCAN single point with Bader charges (16 atoms, 160 k-points, spin-polarised): 48 s on 16 vCPUs (Intel Xeon)."]}}